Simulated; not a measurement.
{"what": "Modifying a surface, as before an etch: added I, on bare Ru(10-10)", "coverage": "6 I atoms in the cell, which is 6.5 per nm², or 3/4 for each (1×1) cell of the unreconstructed face", "series": "The coverage changes, through 1, 2, 4, 6, 8 and 12 in the cell.", "method": "Plane-wave PAW DFT in our DFT code, with a smooth cutoff centred on 570 eV, a shifted 3×4 mesh, a dipole correction, and Gaussian smearing of 0.2 eV, extrapolated to zero. Slabs and gases were relaxed in r²SCAN+rVV10. RPBE and rev-vdW-DF2 are single points on the r²SCAN+rVV10 structures and lattice, and of those only rev-vdW-DF2 has dispersion. The cell keeps the untreated lattice, so a modified layer can be strained. Energies have no zero-point, thermal or spin–orbit terms, and none is a barrier. Each slab's energy had a search for lower electronic states, spin-polarised ones included. Each gas is the lowest of a few shapes, in each functional's own lowest spin, which needn't be the measured ground state.", "starting_surface": "Ru₆₄, over 91.7 Å². The slab was cut from the bulk crystal, with 8 atomic layers. The lowest 2 are held at the bulk's places.", "search": "Basin hopping with short anneals, on the learned potentials PET-MAD-XS and PET-MAD-S (1.6), which have no spin, tried 8,727 structures, with the added atoms on the surface, in its bonds and beneath it. The lowest structures at a lower coverage (repeated at other sites) and with other added elements were also tried here, first on a learned potential. The surface's own atoms could move, but none was added or lost. A structure didn't count if a molecule had come off, if two like added atoms had bonded, if one lay among the held atoms, or if it stood over 6 Å above the starting top. DFT calculated 16 of them and relaxed 3, with PET-MAD-S choosing the optimiser's steps. The lowest in this cell needn't be the real surface's form, nor one that it can reach.", "known_errors": "This kind's check against measurements passed for structures, and missed for energies and levels. In r²SCAN+rVV10, 25 bond lengths of adatoms on metals, Si and Ge were off by a mean 1.3% (0.03 Å), and the commonest site was right in all 30 layers, though for I on Ni(100) the lowest structure was a rebuilt one, and not the measured overlayer. It overbound H, O, Cl and I on metals by a mean 12% of the bond to the free atom (0.41 eV in 14 cases, against a mark of 8%), and by 28% in the four with a halogen. On those 14, rev-vdW-DF2 erred by 12% and RPBE by 5%. They take the lowest calculated coverage, which can be below the measured one. In r²SCAN+rVV10, eight changes of a work function, ionisation energy or electron affinity were off by a mean 38% (0.51 eV, against a mark of 25%), and 11 of 12 measured signs were right. The largest error was 87% (2.6 eV), for O on diamond, where the search found a rebuilt layer that the real surface needn't have. Against nine measured enthalpies of reactions among main-group gases, the bare electronic energies were off by a mean 2% (0.16 eV) in r²SCAN+rVV10, 8% in RPBE, 5% in rev-vdW-DF2 and 2% in HSE06. Against four of tungsten's fluorides, which also lack spin–orbit coupling, r²SCAN+rVV10 overbound by a mean 7% (0.9 eV). Removal energies haven't been checked against measurements, and aren't etch rates. They can jump by several eV between coverages, with how well the hole heals. Of about 1,600 whose remaining atoms another calculation also reached, a fifth were over 10% lower with the rest in its lowest known form. RPBE's removal energies can be far below the others'. In one test each on Si, TiN and HfO₂, relaxing the slabs in RPBE at its own volume raised them by 1, 5 and 19% (up to 0.65 eV), which closed under a fifth of that difference. A second search, twice as hard and from another seed, ended over 0.05 eV a cell above or below the first in 3 of 78 plain overlayers, and in 33 of 76 rebuilt layers. Those 33 differed by a median 3% of the mean reaction energy (0.04 eV), and four by over 10%. On the same structures and one k-point, VASP differed from our DFT code by a mean 0.7% in both 173 reaction energies (0.01 eV) and 100 removal energies (0.03 eV).", "doubts": ["Some of these results are doubtful; see the notes after them."], "lowest_structure_in_r²SCAN+rVV10": "The added atoms lie on the surface, and break none of its back bonds.", "reaction_energies_eV (negative is downhill)": [{"reaction": "1/2 I₂(g) → I(surface)", "mean_from_the_starting_surface": {"r²SCAN+rVV10": -2.51, "RPBE": -1.6, "rev-vdW-DF2": -2.29}, "methods_on_its_sign": "they agree", "mean_from_4_to_6_in_the_cell": {"r²SCAN+rVV10": -2.19, "RPBE": -1.0, "rev-vdW-DF2": -1.94}}, {"reaction": "I(g) → I(surface)", "mean_from_the_starting_surface": {"r²SCAN+rVV10": -3.55, "RPBE": -2.6, "rev-vdW-DF2": -3.41}, "methods_on_its_sign": "they agree"}, {"reaction": "HI(g) → I(surface) + 1/2 H₂(g)", "mean_from_the_starting_surface": {"r²SCAN+rVV10": -2.46, "RPBE": -1.57, "rev-vdW-DF2": -2.28}, "methods_on_its_sign": "they agree"}], "taking_off_an_atom": {"about": "The energy to take one atom of the surface into the gas, alone or with ligands from within 5 Å. PET-MAD-S ranked up to 12 unlike atoms that have enough within that reach, mostly with only their own and the nearest others, and DFT relaxed what the easiest of those left behind. That had no further search, so each value is an upper bound on its reaction's energy in this cell. A lone atom was taken from a modified site. Bonds and moves are net changes, since a like atom can drop into the hole. Only these products were tried.", "from_this_surface": [{"leaves_as": "Ru(g)", "its_unpaired_electrons_in_r²SCAN+rVV10": 4, "energy_eV": {"r²SCAN+rVV10": 7.56, "RPBE": 6.66, "rev-vdW-DF2": 8.01}, "methods_on_the_sign": "they agree", "bonds_cut": {"Ru–Ru": 8, "Ru–I": 2}, "atoms_tried": 3, "largest_move_of_the_rest_Å": 0.31, "doubts": ["Some of these results are doubtful; see the notes after them."], "notes_on_the_results": {"doubts": ["It's magnetic in r²SCAN+rVV10 (10.2 μB over all atoms) but hardly or not at all in RPBE, so that may be r²SCAN's known excess of magnetism.", "In r²SCAN+rVV10 the program warned of: unconfirmed state.", "In RPBE the program warned of: unconfirmed state.", "In rev-vdW-DF2 the program warned of: unconfirmed state."]}}, {"leaves_as": "RuI₃(g)", "its_unpaired_electrons_in_r²SCAN+rVV10": 3, "energy_eV": {"r²SCAN+rVV10": 9.36, "RPBE": 5.98, "rev-vdW-DF2": 9.07}, "methods_on_the_sign": "they agree", "bonds_cut": {"Ru–Ru": 8, "Ru–I": 7}, "net_bonds_gained_by_the_rest": {"Ru–I": 1}, "its_ligands": "It had 2 of its 3 ligands, and took 1 from other atoms.", "atoms_tried": 5, "largest_move_of_the_rest_Å": 0.67, "doubts": ["Some of these results are doubtful; see the notes after them."], "notes_on_the_results": {"doubts": ["It's magnetic in r²SCAN+rVV10 (11.3 μB over all atoms) but hardly or not at all in RPBE, so that may be r²SCAN's known excess of magnetism."]}}, {"leaves_as": "RuI₄(g)", "its_unpaired_electrons_in_r²SCAN+rVV10": 0, "energy_eV": {"r²SCAN+rVV10": 10.93, "RPBE": 6.71, "rev-vdW-DF2": 10.13}, "methods_on_the_sign": "they agree", "bonds_cut": {"Ru–Ru": 8, "Ru–I": 10}, "its_ligands": "It had 2 of its 4 ligands, and took 2 from other atoms.", "atoms_tried": 4, "largest_move_of_the_rest_Å": 0.18, "doubts": ["Some of these results are doubtful; see the notes after them."], "notes_on_the_results": {"doubts": ["It's magnetic in r²SCAN+rVV10 (12.9 μB over all atoms) but hardly or not at all in RPBE, so that may be r²SCAN's known excess of magnetism.", "In r²SCAN+rVV10 the program warned of: unconfirmed state.", "In RPBE the program warned of: unconfirmed state.", "In rev-vdW-DF2 the program warned of: unconfirmed state."]}}], "from_the_starting_surface": [{"leaves_as": "Ru(g)", "its_unpaired_electrons_in_r²SCAN+rVV10": 4, "energy_eV": {"r²SCAN+rVV10": 7.91, "RPBE": 6.92, "rev-vdW-DF2": 8.22}, "methods_on_the_sign": "they agree", "bonds_cut": {"Ru–Ru": 8}, "atoms_tried": 3, "largest_move_of_the_rest_Å": 0.07, "doubts": ["Some of these results are doubtful; see the notes after them."], "notes_on_the_results": {"doubts": ["It's magnetic in r²SCAN+rVV10 (13.0 μB over all atoms) but hardly or not at all in RPBE, so that may be r²SCAN's known excess of magnetism.", "In r²SCAN+rVV10 the program warned of: unconfirmed state.", "In RPBE the program warned of: unconfirmed state.", "In rev-vdW-DF2 the program warned of: unconfirmed state."]}}]}, "the_modified_layer": {"about": "All in r²SCAN+rVV10, as means over each group. For the surface's own atoms, two numbers are the values before and after the modification. Bonds are judged by distance. A back bond joins two of the starting surface's atoms, other than H and terminal groups, and counts as broken once it's 25% longer or another atom has gone into it. ICOHP (more negative for a stronger covalent bond, and not a bond energy) and the bond order ICOBI come from our DFT code's own, still provisional projection, and compare only between bonds of the same elements. Bader's charges are left out where their basins are in doubt. Löwdin's depend on the projection, and show only trends.", "added_atoms": [{"atoms": "4 I, bonded to 3 Ru", "height_over_those_Å": 1.98, "Bader_charge_e": -0.17, "Löwdin_charge_e": 0.04, "I–Ru": {"length_Å": 2.739, "range_Å": [2.69, 2.77], "ICOHP_eV": -1.71, "ICOBI": 0.3}}, {"atoms": "2 I, bonded to 2 Ru", "height_over_those_Å": 2.37, "Bader_charge_e": -0.29, "Löwdin_charge_e": -0.17, "I–Ru": {"length_Å": 2.702, "ICOHP_eV": -2.08, "ICOBI": 0.38}}], "lowest_and_highest_added_atom_over_the_starting_top_Å": [1.84, 2.38], "mean_distance_to_the_nearest_like_added_atom_Å": {"I": 3.89}, "the_surface's_atoms": [{"atoms": "8 Ru, bonded to 1 I of the added atoms", "rise_Å": -0.01, "Bader_charge_e": [-0.04, 0.06], "change_of_Löwdin_charge_e": 0.06, "size_of_the_Hirshfeld_moment_μB": [0.38, 0.29], "back_bonds_an_atom": {"before": 9.0, "kept": 9.0}, "kept_back_bonds": {"to": "Ru", "length_Å": [2.635, 2.636], "ICOHP_eV": [-1.6, -1.56], "ICOBI": [0.359, 0.341]}}, {"atoms": "4 Ru, bonded to 2 I of the added atoms", "rise_Å": 0.15, "Bader_charge_e": [-0.04, 0.01], "change_of_Löwdin_charge_e": -0.03, "size_of_the_Hirshfeld_moment_μB": [0.75, 0.02], "back_bonds_an_atom": {"before": 8.0, "kept": 8.0}, "kept_back_bonds": {"to": "Ru", "length_Å": [2.627, 2.698], "ICOHP_eV": [-1.64, -1.42], "ICOBI": [0.386, 0.329]}}], "broken_back_bonds_in_the_cell": 0, "the_cell's_net_and_summed_absolute_moments_μB": {"before": [-0.0, 13.8], "after": [0.0, 9.6], "note": "6.6 of that last sum lies on the held atoms at the slab's back, and not in the modified layer."}}, "levels_eV": {"work_function_before_and_after": {"r²SCAN+rVV10": [4.86, 4.26], "RPBE": [4.57, 4.0], "rev-vdW-DF2": [5.01, 4.31]}, "its_change": {"r²SCAN+rVV10": -0.6, "RPBE": -0.56, "rev-vdW-DF2": -0.71}}, "other_structures": {"others_that_r²SCAN+rVV10_relaxed_to_within_0.01_to_0.2_eV_a_cell": 1, "some_with_other_sites_or_bonds (which needn't be the next lowest)": [{"r²SCAN+rVV10_energy_above_this_one_eV_a_cell": 1.56, "added_atoms": "3 I bonded to 3 Ru; 2 I bonded to 2 Ru; 1 I bonded to 4 Ru. Broken bonds of the surface's own: 7. New ones: 3."}]}, "structure": {"about": "Relaxed in r²SCAN+rVV10, in Cartesian Å, and without its 32 deepest atoms.", "cell": [[10.788, 0.0, 0.0], [0.0, 8.504, 0.0], [0.0, 0.0, 27.0]], "added": ["I 9.44 3.23 12.02", "I 9.44 7.48 12.02", "I 5.93 5.32 11.47", "I 5.93 1.07 11.47", "I 2.16 5.32 11.47", "I 2.16 1.07 11.47"], "others": ["Ru 2.68 3.19 9.78", "Ru 5.41 3.19 9.78", "Ru 2.68 7.44 9.78", "Ru 5.41 7.44 9.78", "Ru 10.74 3.19 9.65", "Ru 8.14 7.44 9.65", "Ru 10.74 7.44 9.65", "Ru 8.14 3.19 9.65", "Ru 6.77 5.31 8.92", "Ru 6.77 1.06 8.92", "Ru 1.32 5.31 8.92", "Ru 1.32 1.06 8.92", "Ru 9.44 5.31 8.91", "Ru 9.44 1.06 8.91", "Ru 4.05 1.06 8.89", "Ru 4.05 5.32 8.89", "Ru 6.74 3.19 7.44", "Ru 1.35 3.19 7.44", "Ru 6.74 7.44 7.44", "Ru 1.35 7.44 7.44", "Ru 4.05 3.19 7.42", "Ru 4.05 7.44 7.42", "Ru 9.44 3.19 7.41", "Ru 9.44 7.44 7.41", "Ru 5.39 1.06 6.66", "Ru 2.70 1.06 6.66", "Ru 5.39 5.31 6.66", "Ru 2.70 5.31 6.66", "Ru 8.09 1.06 6.64", "Ru 0.00 1.06 6.64", "Ru 8.09 5.31 6.64", "Ru 0.00 5.31 6.64"]}, "notes_on_the_results": {"doubts": ["It's magnetic in r²SCAN+rVV10 (9.6 μB over all atoms) but hardly or not at all in RPBE, so that may be r²SCAN's known excess of magnetism.", "In r²SCAN+rVV10 the program warned of: unconfirmed state.", "In RPBE the program warned of: unconfirmed state.", "In rev-vdW-DF2 the program warned of: unconfirmed state.", "Of the starting surface: It's magnetic in r²SCAN+rVV10 (13.8 μB over all atoms) but hardly or not at all in RPBE, so that may be r²SCAN's known excess of magnetism."]}, "run_times": ["r²SCAN+rVV10 relaxation of the starting surface in our DFT code, with other functionals' single points (64 atoms): 5,924 s on 16 vCPUs (AMD EPYC).", "r²SCAN+rVV10 relaxations of a gas in our DFT code, with other functionals' single points, 7 runs (1 to 5 atoms): 29 to 4,167 s each on 8 vCPUs (AMD EPYC, Intel Xeon).", "relaxations with the treatment undone, on the learned potential PET-MAD-S (1.6): 20 s on 32 vCPUs (Intel Xeon 6975P-C).", "r²SCAN+rVV10 relaxations of the surfaces that products leave behind, in our DFT code, with other functionals' single points, 2 runs (63 to 69 atoms): 2,002 to 17,558 s each on 32 vCPUs (AMD EPYC, Intel Xeon).", "basin hopping on the learned potentials PET-MAD-XS and PET-MAD-S (1.6), 2 runs (70 atoms): 657 to 796 s each on 16 vCPUs (AMD EPYC, Intel Xeon).", "r²SCAN+rVV10 relaxations of a coverage's candidates in our DFT code, with other functionals' single points (70 atoms): 12,500 s on 32 vCPUs (AMD EPYC).", "relaxations with a learned potential, and not DFT, 3 runs (70 atoms): 1 to 2 s each on one shared H100."]}